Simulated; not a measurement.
{"formula": "Cs2Rb5O2Cl3", "space_group": "I4/mmm", "property": "effective masses", "method": {"name": "r²SCAN+rVV10 without spin–orbit coupling or phonons, as the bare bands' conductivity masses, averaged over each edge's carriers at 300 K", "program": "The DFT code and BoltzTraP2 26.3.1"}, "notes": ["A carrier's mass is the harmonic mean over directions.", "The distance to the next band is the least at one k-point, among the states within 0.1 eV of the edge.", "Values are capped at 50 mₑ. A heavier mass is only rough, and the interpolation's noise can make it far too light."], "caution": "Some of these results are doubtful; see the notes after them.", "structure": {"cell": {"a": 5.377, "c": 27.59}, "sites": [["Cs", "4e", 0, 0, 0.1956], ["Rb", "2a", 0, 0, 0], ["Rb", "8g", 0, 0.5, 0.094], ["O", "4e", 0, 0, 0.0992], ["Cl", "2b", 0, 0, 0.5], ["Cl", "4e", 0, 0, 0.3276]], "relaxed_in": "r²SCAN+rVV10", "starting_structure": "a calculated one from the Alexandria database"}, "values": {"electron_mass_mₑ": 0.45, "electron_masses_by_direction_mₑ": {"in the ab plane": 0.43, "along c": 0.48}, "electron_density_of_states_mass_mₑ": 0.44, "effective_density_of_conduction_states_at_300_K_per_cm3": 7.2e+18, "conduction_bottom_at": "Γ", "distance_to_the_next_conduction_band_eV": 0.64, "hole_mass_mₑ": 1.5, "hole_masses_by_direction_mₑ": {"in the ab plane": 1.0, "along c": "over 50"}, "hole_density_of_states_mass_mₑ": 5.0, "effective_density_of_valence_states_at_300_K_per_cm3": 2.8e+20, "valence_top_at": "Γ", "distance_to_the_next_valence_band_eV": 0.0}, "ground_state": {"method": "r²SCAN+rVV10", "program": "dft", "energy_above_hull_meV_per_atom": 36, "magnetic_order": "none"}, "notes_on_the_results": {"notes": ["Holes, whose edge lies at Γ: 1.03 mₑ in the ab plane and 61 along c, with a harmonic mean of 1.53. Their density-of-states mass, with all bands and valleys, is 5.03 mₑ. Two bands meet at the edge, to within 5 meV.", "The gap of these bands, 1.09 eV, is well under HSE06's with spin–orbit coupling, 1.99, so their edges may be other states than the real ones, or have other shapes.", "The remaining notes are on the crystal's structure and ground state.", "At its size, the gap in r²SCAN+rVV10 is typically 20 to 40% too narrow, by our tests, and can be under half the real one."], "on_the_method": {"known_error": "These bands' gap is far from HSE06's, which our tests don't cover, and a light band's mass can then be off by a factor of two or more."}}, "run_times": {"this_property": ["r²SCAN+rVV10 single point with band energies, 2 runs (12 atoms, 25 k-points): 9 s (bands at 1 k-point) and 14 s (bands at 21 k-points) on 4 vCPUs (Intel Xeon).", "r²SCAN+rVV10 single point with band energies, 5 runs (12 atoms, 25 k-points): from 5 s (bands at 92 k-points) to 22 s (bands at 320 k-points) on 16 vCPUs, summing to 58 s.", "BoltzTraP2, band interpolation and Boltzmann transport (12 atoms, 7 bands, 520 irreducible k-points): 7 s on 4 vCPUs (AMD EPYC).", "Together these used 17 vCPU-minutes."]}}